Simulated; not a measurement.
{"material": "amorphous SiO₂/largely crystalline HfO₂ with an oxide layer of 50% Gd and 50% Ta", "family": "dipole layers between amorphous silica and largely crystalline hafnia", "design": {"dopant": "Gd", "codopant": "Ta", "share": 50}, "added_cations_1e14_per_cm2": {"Gd": 3.63, "Ta": 3.63}, "method": "Learned potentials made this structure. NEP89 quenched the two films, and PET-MAD relaxed them, and then, with every mass set to 25 u, melted the middle of the stack at 5000 K, held it at 3200 K for 4.5 ps, cooled it to 1400 K in 9 ps and then to 100 K, and relaxed it. r²SCAN in VASP at 420 eV (PAW, Γ point, dipole correction) then relaxed it for up to 12 steps, towards 0.12 eV/Å. Atoms tagged 0 stayed where the potentials put them, and those tagged 2 moved as one body. A threshold shift is the vacuum step of a blank, which is the same stack with a layer of HfO₂, less this stack's. The learned potential is poor for open 4f shells, so it melted Y in place of Gd, and only the DFT relaxation tells the two apart. There Gd is trivalent, with its 4f electrons held in the core, so their levels are left out of the gap. Our DFT code has no PAW file of Eu, Gd or Yb with 4f in the core, so VASP calculated these cells. The undoped ones are our DFT code's.", "check_against_measurements": "This method missed its check: for six elements, differences between mean shifts were 0.32 V off, where 0.25 was allowed and predicting no change gives 0.44. That supports a large change's direction, and not its size. The other quantities are unchecked. Measured with Gd alone, in other stacks: about −0.35 V from a cap of unknown dose, though +0.11 V without the gate's silicon overlayer (Caraveo-Frescas et al., Applied Physics Letters, 2012).", "limits": "There is no silicon channel, gate metal or fixed charge, and the layer was put at the interface by hand. The potentials have no explicit long-range electrostatics. PET-MAD's energies favour large dipoles more than r²SCAN's do, so it probably exaggerates differences between layers. The slab's free faces can set its gap. The melt's height is fixed by an assumed volume for each oxide, which the added thickness mostly repeats.", "note": "This is one small glass. Its step scatters from glass to glass by 0.6 to 1.2 V, depending on the layer, so only the mean of many is a prediction. A state's shares are of its weight inside VASP's PAW spheres, and another division would give other shares.", "zero_of_the_shifts": "The blank only adds HfO₂ to HfO₂, which should shift nothing, yet its vacuum step lies 0.26 ± 0.05 V from that of the stack with no layer, for an unknown cause. So the zero of these shifts is unsure by about that much, and those from the blank were mostly more negative than the measured ones. This layer's mean shift is negative from the blank and positive from the stack with no layer, so the calculation doesn't show which way it moves a threshold.", "threshold_shift_of_all_cells_V": {"mean": -0.164, "standard_error": 0.07, "cells": 128, "mean_from_the_stack_with_no_layer": 0.1}, "r2SCAN": {"vacuum_step_hafnia_less_silica_eV": -2.129, "slab_gap_eV": 3.462, "highest_filled_state_shares": {"Si": 0.0, "O": 0.92, "Hf": 0.04, "Gd": 0.02, "Ta": 0.03}, "lowest_empty_state_shares": {"Si": 0.0, "O": 0.15, "Hf": 0.84, "Gd": 0.0, "Ta": 0.01}, "threshold_shift_V": 1.277, "largest_force_left_eV_per_angstrom": 0.1, "dopants": {"Gd": {"effective_coordination_number": 5.89, "oxygen_bond_angstrom": 2.319, "share_of_its_oxygens_on_Si": 0.4, "share_of_its_oxygens_on_Hf": 0.45}, "Ta": {"effective_coordination_number": 4.94, "oxygen_bond_angstrom": 1.942, "share_of_its_oxygens_on_Si": 0.32, "share_of_its_oxygens_on_Hf": 0.47}}, "Si_O_Si_bridges": 43, "oxygens_on_one_Si": 10, "O_O_bonds": 0}, "structure_from_the_learned_potentials": {"cell_angstrom": [10.5, 10.5, 30.0], "elements": "Si O Si O O O O O O Si O O O O Si Si O Si O Si O O O O Si O Si Si O O Si O O Si Si Si O O O Si O Si O O O Si Si Si Si O O O O O O O O O O O Si Si O O Si O O Si O O O O O O O Hf Hf O O Hf O O O Hf O O Hf O Hf O O Hf O Hf O O Hf Hf O O Hf O O Hf O O O O Hf Hf Hf O O O O O Hf O Hf O O O O O O O O Hf Hf O O O Hf Hf Hf O O O O O O Hf Hf O Gd O O O O Gd O O Ta Ta O O Gd O O O O O Gd O Ta Ta O O", "tags": "000101000011010100011110011110011111011001010010000110010001110111100011112121111121212121212111112212112121222211122122222112111221221212221222111111111111111111111111", "positions_angstrom": [[9.522, 5.212, 6.677], [1.116, 10.161, 7.887], [8.882, 2.516, 6.67], [2.896, 9.745, 12.126], [2.77, 6.05, 5.844], [7.216, 0.036, 13.382], [8.828, 3.955, 5.893], [6.67, 3.954, 9.243], [2.35, 8.626, 5.962], [1.227, 9.735, 6.298], [0.555, 5.198, 12.323], [9.288, 2.115, 11.886], [7.623, 1.512, 6.403], [4.228, 8.086, 10.47], [9.323, 7.994, 6.616], [3.483, 4.533, 9.408], [2.025, 3.406, 5.582], [4.542, 7.228, 9.127], [2.175, 1.933, 7.633], [10.29, 1.173, 11.002], [9.506, 10.327, 10.67], [0.418, 1.638, 9.578], [3.346, 1.929, 12.486], [5.944, 7.46, 8.309], [6.15, 8.318, 6.929], [1.007, 0.995, 12.031], [0.939, 5.769, 10.903], [10.026, 7.304, 9.656], [2.732, 0.695, 10.008], [8.635, 5.38, 8.044], [1.447, 2.0, 6.175], [6.952, 9.796, 10.814], [6.587, 2.313, 11.112], [6.98, 7.264, 14.174], [7.936, 3.062, 11.68], [3.292, 2.909, 13.854], [1.71, 0.561, 5.454], [4.264, 3.152, 9.826], [4.019, 4.388, 13.615], [3.375, 7.465, 6.413], [9.518, 6.581, 5.834], [6.783, 9.33, 12.361], [7.717, 8.217, 6.509], [4.581, 5.694, 9.585], [3.365, 7.484, 8.038], [2.111, 4.739, 6.558], [2.574, 0.748, 11.668], [8.258, 4.146, 9.02], [6.875, 0.624, 7.569], [3.033, 4.495, 7.854], [9.944, 7.774, 8.123], [4.967, 5.248, 16.032], [1.764, 3.105, 14.368], [5.924, 9.937, 7.021], [8.842, 2.826, 8.268], [8.649, 8.073, 10.083], [4.935, 7.755, 5.957], [0.576, 4.932, 7.056], [10.242, 9.147, 5.928], [0.884, 7.464, 10.629], [8.277, 9.654, 9.889], [5.815, 2.685, 9.69], [5.98, 1.523, 8.561], [10.209, 5.684, 9.795], [3.869, 8.458, 12.032], [8.597, 4.091, 10.611], [6.268, 5.627, 18.639], [1.67, 0.915, 8.785], [10.326, 1.927, 6.298], [8.086, 10.448, 8.414], [2.221, 4.926, 10.333], [3.296, 7.273, 12.982], [7.956, 3.497, 19.925], [10.028, 2.25, 18.286], [1.439, 4.674, 24.541], [10.177, 1.694, 20.132], [8.444, 6.118, 23.011], [6.272, 8.86, 18.582], [5.621, 2.86, 18.098], [10.393, 8.725, 20.562], [8.665, 7.595, 17.303], [1.373, 0.721, 20.905], [6.687, 2.283, 22.535], [10.256, 5.314, 20.021], [1.432, 2.23, 24.478], [2.349, 5.687, 15.522], [3.188, 3.526, 24.117], [1.913, 8.699, 20.269], [6.689, 3.533, 24.121], [3.258, 4.99, 19.455], [4.942, 9.924, 24.538], [3.163, 10.316, 20.136], [10.186, 7.526, 22.52], [3.23, 6.957, 20.268], [8.387, 1.075, 20.943], [1.463, 6.07, 20.961], [8.338, 9.388, 18.228], [6.306, 9.081, 20.755], [6.692, 10.253, 22.724], [8.445, 9.93, 24.535], [6.652, 2.011, 19.93], [3.192, 4.997, 22.726], [7.919, 6.208, 14.941], [6.659, 5.028, 20.4], [10.188, 10.252, 22.714], [3.283, 1.745, 19.432], [3.187, 2.276, 22.53], [10.284, 7.227, 19.457], [4.942, 0.867, 23.015], [10.192, 8.779, 24.104], [1.44, 0.864, 23.003], [10.18, 2.28, 22.524], [4.166, 7.859, 15.756], [3.07, 3.441, 17.301], [9.923, 2.652, 15.621], [8.44, 2.238, 24.487], [4.942, 6.115, 23.014], [7.463, 0.876, 18.466], [3.193, 8.778, 24.108], [6.702, 7.531, 22.529], [3.195, 7.524, 22.525], [3.194, 10.249, 22.717], [4.936, 4.676, 24.546], [8.212, 8.799, 20.308], [5.037, 6.25, 21.0], [1.441, 7.482, 24.473], [5.296, 0.475, 20.79], [4.649, 4.688, 17.886], [8.537, 2.265, 16.912], [8.451, 7.487, 24.486], [6.691, 5.003, 22.732], [3.883, 7.202, 18.333], [8.44, 0.871, 23.009], [1.441, 6.11, 23.007], [3.023, 3.331, 20.516], [4.935, 2.233, 24.491], [8.479, 5.867, 20.931], [4.947, 7.483, 24.484], [8.441, 4.681, 24.542], [10.19, 4.997, 22.721], [5.207, 3.499, 20.609], [6.697, 8.78, 24.114], [10.187, 3.527, 24.113], [1.443, 9.924, 24.528], [1.154, 3.966, 16.513], [10.116, 5.067, 18.025], [0.915, 3.481, 20.34], [5.374, 10.323, 16.342], [6.786, 8.527, 15.194], [10.206, 3.788, 13.663], [7.577, 7.977, 12.816], [5.728, 6.319, 13.823], [8.893, 5.813, 16.587], [6.96, 10.49, 15.277], [4.319, 2.286, 14.964], [4.389, 8.691, 20.52], [4.168, 1.597, 17.116], [7.806, 3.716, 13.137], [6.995, 1.905, 15.473], [7.822, 4.199, 16.662], [3.495, 9.963, 18.103], [8.498, 10.438, 16.367], [6.205, 3.981, 14.71], [10.035, 10.159, 19.178], [3.791, 6.214, 14.574], [4.662, 8.628, 17.366], [10.23, 5.327, 15.4], [5.238, 9.046, 12.669]]}, "structure_after_r2SCAN": {"cell_angstrom": [10.5, 10.5, 30.0], "elements": "Si O Si O O O O O O Si O O O O Si Si O Si O Si O O O O Si O Si Si O O Si O O Si Si Si O O O Si O Si O O O Si Si Si Si O O O O O O O O O O O Si Si O O Si O O Si O O O O O O O Hf Hf O O Hf O O O Hf O O Hf O Hf O O Hf O Hf O O Hf Hf O O Hf O O Hf O O O O Hf Hf Hf O O O O O Hf O Hf O O O O O O O O Hf Hf O O O Hf Hf Hf O O O O O O Hf Hf O Gd O O O O Gd O O Ta Ta O O Gd O O O O O Gd O Ta Ta O O", "tags": "000101000011010100011110011110011111011001010010000110010001110111100011112121111121212121212111112212112121222211122122222112111221221212221222111111111111111111111111", "positions_angstrom": [[9.522, 5.212, 6.677], [1.116, 10.161, 7.887], [8.882, 2.516, 6.67], [2.893, 9.673, 12.13], [2.77, 6.05, 5.844], [7.353, -0.144, 13.292], [8.828, 3.955, 5.893], [6.67, 3.954, 9.243], [2.35, 8.626, 5.962], [1.227, 9.735, 6.298], [0.604, 5.174, 12.313], [9.255, 1.989, 11.802], [7.623, 1.512, 6.403], [4.247, 8.113, 10.44], [9.323, 7.994, 6.616], [3.491, 4.533, 9.4], [2.025, 3.406, 5.582], [4.542, 7.228, 9.127], [2.175, 1.933, 7.633], [10.296, 1.08, 10.956], [9.56, 10.216, 10.601], [0.42, 1.633, 9.57], [3.419, 1.817, 12.398], [5.944, 7.46, 8.309], [6.15, 8.318, 6.929], [1.014, 0.946, 12.0], [0.962, 5.759, 10.894], [10.028, 7.264, 9.644], [2.731, 0.635, 9.986], [8.635, 5.38, 8.044], [1.447, 2.0, 6.175], [6.96, 9.706, 10.767], [6.573, 2.276, 11.09], [6.992, 7.093, 14.113], [7.944, 2.987, 11.63], [3.395, 2.783, 13.748], [1.71, 0.561, 5.454], [4.259, 3.147, 9.812], [4.061, 4.267, 13.456], [3.375, 7.465, 6.413], [9.518, 6.581, 5.834], [6.81, 9.182, 12.292], [7.717, 8.217, 6.509], [4.585, 5.697, 9.592], [3.365, 7.484, 8.038], [2.111, 4.739, 6.558], [2.584, 0.661, 11.634], [8.258, 4.146, 9.02], [6.875, 0.624, 7.569], [3.033, 4.495, 7.854], [9.944, 7.774, 8.123], [5.022, 5.166, 15.891], [1.875, 2.923, 14.292], [5.924, 9.937, 7.021], [8.842, 2.826, 8.268], [8.627, 7.996, 10.058], [4.935, 7.755, 5.957], [0.576, 4.932, 7.056], [10.242, 9.147, 5.928], [0.884, 7.448, 10.611], [8.288, 9.585, 9.841], [5.805, 2.684, 9.676], [5.98, 1.523, 8.561], [10.223, 5.645, 9.79], [3.88, 8.404, 12.003], [8.615, 4.043, 10.603], [6.503, 5.416, 18.409], [1.67, 0.915, 8.785], [10.326, 1.927, 6.298], [8.086, 10.448, 8.414], [2.235, 4.917, 10.326], [3.288, 7.165, 12.857], [8.105, 3.275, 19.707], [10.228, 2.069, 18.084], [1.618, 4.447, 24.295], [10.354, 1.472, 19.907], [8.623, 5.892, 22.764], [6.495, 8.683, 18.41], [5.77, 2.71, 17.907], [10.592, 8.545, 20.362], [8.846, 7.426, 17.136], [1.541, 0.478, 20.688], [6.866, 2.056, 22.289], [10.434, 5.134, 19.849], [1.612, 2.003, 24.232], [2.403, 5.495, 15.396], [3.367, 3.299, 23.871], [2.109, 8.477, 20.02], [6.868, 3.306, 23.875], [3.416, 4.812, 19.292], [5.121, 9.698, 24.291], [3.358, 10.077, 19.926], [10.365, 7.299, 22.274], [3.423, 6.77, 20.042], [8.565, 0.866, 20.721], [1.655, 5.87, 20.75], [8.528, 9.192, 18.045], [6.508, 8.88, 20.51], [6.871, 10.026, 22.478], [8.624, 9.704, 24.289], [6.797, 1.816, 19.72], [3.371, 4.77, 22.479], [7.91, 6.003, 14.862], [6.841, 4.818, 20.171], [10.368, 10.025, 22.468], [3.447, 1.513, 19.258], [3.366, 2.049, 22.283], [10.464, 7.029, 19.291], [5.121, 0.64, 22.769], [10.371, 8.553, 23.857], [1.619, 0.637, 22.756], [10.36, 2.053, 22.277], [4.126, 7.731, 15.554], [3.223, 3.314, 17.187], [10.014, 2.438, 15.465], [8.619, 2.011, 24.241], [5.121, 5.888, 22.768], [7.637, 0.703, 18.261], [3.372, 8.551, 23.861], [6.881, 7.304, 22.282], [3.375, 7.297, 22.279], [3.373, 10.022, 22.471], [5.115, 4.45, 24.299], [8.429, 8.615, 20.133], [5.22, 6.022, 20.769], [1.621, 7.256, 24.227], [5.482, 0.275, 20.565], [4.776, 4.582, 17.726], [8.661, 2.085, 16.782], [8.631, 7.26, 24.24], [6.87, 4.777, 22.486], [4.173, 6.964, 18.137], [8.619, 0.644, 22.763], [1.62, 5.884, 22.76], [3.194, 3.126, 20.303], [5.114, 2.006, 24.245], [8.645, 5.651, 20.712], [5.126, 7.257, 24.238], [8.62, 4.454, 24.296], [10.37, 4.771, 22.475], [5.376, 3.297, 20.393], [6.876, 8.554, 23.867], [10.366, 3.3, 23.867], [1.622, 9.698, 24.282], [1.242, 3.752, 16.419], [10.196, 4.864, 17.895], [1.104, 3.267, 20.129], [5.495, 10.174, 16.194], [6.766, 8.301, 15.217], [10.307, 3.595, 13.519], [7.597, 7.831, 12.771], [5.74, 6.198, 13.67], [8.98, 5.622, 16.459], [7.11, 10.315, 15.17], [4.469, 2.191, 14.828], [4.594, 8.475, 20.353], [4.284, 1.427, 16.989], [7.88, 3.614, 13.094], [7.122, 1.704, 15.382], [7.942, 3.974, 16.513], [3.718, 9.697, 17.946], [8.683, 10.204, 16.2], [6.304, 3.82, 14.645], [10.222, 9.966, 18.979], [3.808, 6.05, 14.401], [4.881, 8.42, 17.085], [10.298, 5.146, 15.267], [5.262, 8.96, 12.655]]}, "run_times": ["melt and quench of 2 cells with the learned potential PET-MAD, 64 runs (168 atoms): 2,312 to 5,656 s each on 4 vCPUs (AMD EPYC, Intel Xeon).", "r²SCAN relaxation in VASP, 128 runs (168 atoms): 1,260 to 5,704 s each on 16 vCPUs (AMD EPYC, Intel Xeon).", "HSE06 single point in VASP, 4 runs (168 atoms): 2,047 to 4,325 s each on 16 vCPUs (AMD EPYC)."]}